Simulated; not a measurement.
{"series": "Ions by the loss of X from AlX3, in the gas", "what_changes": "the ligand X", "about": "These values are gathered from the members' own records, and the series may have further members that aren't given here. A pair of members is compared in the methods that have both. The methods disagree on it if two put it in opposite orders, each by more than any stated margin, and it's otherwise too close to tell if one is within that margin. Signs are counted likewise. A percentage is null where the mean size is within the margin. Agreement between methods doesn't show that they're right.", "quantities": [{"quantity": "the threshold at 0 K of dissociative attachment, with the electron on what is lost, in eV", "methods_and_checks": ["A threshold is the least energy that an electron has to bring for the parts at rest, with no barrier or resonance calculated, and a negative one means that the step gives out energy. Single points in PySCF, in a triple-zeta basis with diffuse functions (quadruple zeta for CCSD(T)), on ωB97X-D3(BJ) structures, with a shared spin–orbit shift and, unless the value is vertical, zero-point energy. A member may never have been made. Each ion has the lowest form that any start reached. Other isomers weren't searched for, and may lie lower. Thresholds of attachment aren't checked against measurements."], "members": [{"member": "e⁻ + Al(allyl)3 → Al(allyl)2 + allyl⁻ (X = allyl, allyl)", "ωB97M-V": 2.35, "PBE0-D3(BJ)": 2.12, "r²SCAN-D4": 1.98, "B2GP-PLYP-D3(BJ)": 2.28, "CCSD(T)": 2.31}, {"member": "e⁻ + AlH3 → AlH2 + H⁻ (X = H)", "ωB97M-V": 2.88, "PBE0-D3(BJ)": 2.79, "r²SCAN-D4": 2.73, "B2GP-PLYP-D3(BJ)": 3.0, "CCSD(T)": 2.88}, {"member": "e⁻ + AlMe3 → AlMe2 + CH3⁻ (X = Me)", "ωB97M-V": 3.58, "PBE0-D3(BJ)": 3.45, "r²SCAN-D4": 3.38, "B2GP-PLYP-D3(BJ)": 3.49, "CCSD(T)": 3.49}, {"member": "e⁻ + AlEt3 → AlEt2 + C2H5⁻ (X = Et)", "ωB97M-V": 3.6, "PBE0-D3(BJ)": 3.47, "r²SCAN-D4": 3.4, "B2GP-PLYP-D3(BJ)": 3.54, "CCSD(T)": 3.51}, {"member": "e⁻ + Al(iPr)3 → Al(iPr)2 + iPr⁻ (X = iPr, isopropyl)", "ωB97M-V": 3.39, "PBE0-D3(BJ)": 3.23, "r²SCAN-D4": 3.1, "B2GP-PLYP-D3(BJ)": 3.31, "CCSD(T)": 3.28}, {"member": "e⁻ + Al(iBu)3 → Al(iBu)2 + iBu⁻ (X = iBu, isobutyl)", "ωB97M-V": 3.46, "PBE0-D3(BJ)": 3.29, "r²SCAN-D4": 3.18, "B2GP-PLYP-D3(BJ)": 3.35}, {"member": "e⁻ + Al(tBu)3 → Al(tBu)2 + tBu⁻ (X = tBu, tert-butyl)", "ωB97M-V": 3.05, "PBE0-D3(BJ)": 2.84, "r²SCAN-D4": 2.66, "B2GP-PLYP-D3(BJ)": 2.93}, {"member": "e⁻ + Al(CF3)3 → Al(CF3)2 + CF3⁻ (X = CF3, trifluoromethyl)", "ωB97M-V": 1.47, "PBE0-D3(BJ)": 1.47, "r²SCAN-D4": 1.39, "B2GP-PLYP-D3(BJ)": 1.46}, {"member": "e⁻ + Al(vinyl)3 → Al(vinyl)2 + C2H3⁻ (X = vinyl, vinyl)", "ωB97M-V": 3.35, "PBE0-D3(BJ)": 3.24, "r²SCAN-D4": 3.18, "B2GP-PLYP-D3(BJ)": 3.32, "CCSD(T)": 3.3}, {"member": "e⁻ + Al(SiH3)3 → Al(SiH3)2 + SiH3⁻ (X = SiH3, silyl)", "ωB97M-V": 1.45, "PBE0-D3(BJ)": 1.46, "r²SCAN-D4": 1.39, "B2GP-PLYP-D3(BJ)": 1.57, "CCSD(T)": 1.51}, {"member": "e⁻ + AlF3 → AlF2 + F⁻ (X = F)", "ωB97M-V": 3.31, "PBE0-D3(BJ)": 3.14, "r²SCAN-D4": 3.2, "B2GP-PLYP-D3(BJ)": 3.23, "CCSD(T)": 3.35}, {"member": "e⁻ + AlCl3 → AlCl2 + Cl⁻ (X = Cl)", "ωB97M-V": 1.42, "PBE0-D3(BJ)": 1.29, "r²SCAN-D4": 1.29, "B2GP-PLYP-D3(BJ)": 1.37, "CCSD(T)": 1.44}, {"member": "e⁻ + AlBr3 → AlBr2 + Br⁻ (X = Br)", "ωB97M-V": 0.93, "PBE0-D3(BJ)": 0.82, "r²SCAN-D4": 0.8, "B2GP-PLYP-D3(BJ)": 0.91, "CCSD(T)": 0.93}, {"member": "e⁻ + AlI3 → AlI2 + I⁻ (X = I)", "ωB97M-V": 0.38, "PBE0-D3(BJ)": 0.31, "r²SCAN-D4": 0.24, "B2GP-PLYP-D3(BJ)": 0.4, "CCSD(T)": 0.37}, {"member": "e⁻ + Al(NCO)3 → Al(NCO)2 + NCO⁻ (X = NCO, isocyanato)", "ωB97M-V": 1.9, "PBE0-D3(BJ)": 1.76, "r²SCAN-D4": 1.76, "B2GP-PLYP-D3(BJ)": 1.81, "CCSD(T)": 1.77}, {"member": "e⁻ + Al(NH2)3 → Al(NH2)2 + NH2⁻ (X = NH2, amido)", "ωB97M-V": 4.03, "PBE0-D3(BJ)": 3.84, "r²SCAN-D4": 3.79, "B2GP-PLYP-D3(BJ)": 3.9, "CCSD(T)": 3.88}, {"member": "e⁻ + Al(NMe2)3 → Al(NMe2)2 + NMe2⁻ (X = NMe2, dimethylamido)", "ωB97M-V": 3.61, "PBE0-D3(BJ)": 3.35, "r²SCAN-D4": 3.23, "B2GP-PLYP-D3(BJ)": 3.51, "CCSD(T)": 3.51}, {"member": "e⁻ + Al(NEtMe)3 → Al(NEtMe)2 + NEtMe⁻ (X = NEtMe, ethylmethylamido)", "ωB97M-V": 3.47, "PBE0-D3(BJ)": 3.21, "r²SCAN-D4": 3.08, "B2GP-PLYP-D3(BJ)": 3.36}, {"member": "e⁻ + Al(NEt2)3 → Al(NEt2)2 + NEt2⁻ (X = NEt2, diethylamido)", "ωB97M-V": 3.43, "PBE0-D3(BJ)": 3.16, "r²SCAN-D4": 3.01, "B2GP-PLYP-D3(BJ)": 3.3}, {"member": "e⁻ + Al(OH)3 → Al(OH)2 + OH⁻ (X = OH, hydroxo)", "ωB97M-V": 3.86, "PBE0-D3(BJ)": 3.68, "r²SCAN-D4": 3.67, "B2GP-PLYP-D3(BJ)": 3.76, "CCSD(T)": 3.78}, {"member": "e⁻ + Al(OMe)3 → Al(OMe)2 + OCH3⁻ (X = OMe, methoxo)", "ωB97M-V": 3.47, "PBE0-D3(BJ)": 3.21, "r²SCAN-D4": 3.19, "B2GP-PLYP-D3(BJ)": 3.39, "CCSD(T)": 3.43}, {"member": "e⁻ + Al(OEt)3 → Al(OEt)2 + OEt⁻ (X = OEt, ethoxo)", "ωB97M-V": 3.39, "PBE0-D3(BJ)": 3.13, "r²SCAN-D4": 3.08, "B2GP-PLYP-D3(BJ)": 3.3, "CCSD(T)": 3.32}, {"member": "e⁻ + Al(OiPr)3 → Al(OiPr)2 + OiPr⁻ (X = OiPr, isopropoxo)", "ωB97M-V": 3.36, "PBE0-D3(BJ)": 3.1, "r²SCAN-D4": 3.05, "B2GP-PLYP-D3(BJ)": 3.26}, {"member": "e⁻ + Al(SH)3 → Al(SH)2 + SH⁻ (X = SH, sulfanyl)", "ωB97M-V": 1.75, "PBE0-D3(BJ)": 1.65, "r²SCAN-D4": 1.61, "B2GP-PLYP-D3(BJ)": 1.72, "CCSD(T)": 1.72}, {"member": "e⁻ + Al(O2CH)3 → Al(O2CH)2 + O2CH⁻ (X = O2CH, formato)", "ωB97M-V": 2.68, "PBE0-D3(BJ)": 2.38, "r²SCAN-D4": 2.45, "B2GP-PLYP-D3(BJ)": 2.52, "CCSD(T)": 2.58}, {"member": "e⁻ + Al(OAc)3 → Al(OAc)2 + OAc⁻ (X = OAc, acetato)", "ωB97M-V": 2.97, "PBE0-D3(BJ)": 2.68, "r²SCAN-D4": 2.73, "B2GP-PLYP-D3(BJ)": 2.81}, {"member": "e⁻ + Al(acac)3 → Al(acac)2 + acac⁻ (X = acac, acetylacetonato)", "ωB97M-V": 1.87, "PBE0-D3(BJ)": 1.61, "r²SCAN-D4": 1.56, "B2GP-PLYP-D3(BJ)": 1.9}], "agreement": {"margin": 0.05, "all methods": {"on_each_member's_sign": {"agree": 27, "disagree": 0}, "on_each_pair's_order": {"agree": 302, "disagree": 10, "too_close_to_tell": 39}}, "PBE0-D3(BJ) against ωB97M-V": {"on_each_member's_sign": {"agree": 27, "disagree": 0}, "on_each_pair's_order": {"agree": 317, "disagree": 2, "too_close_to_tell": 32}, "mean_difference": -0.175, "mean_absolute_difference_as_percent_of_the_mean_size": 6.4, "mean_absolute_difference_in_changes_between_members_as_percent_of_their_mean_size": 8.9}, "r²SCAN-D4 against ωB97M-V": {"on_each_member's_sign": {"agree": 27, "disagree": 0}, "on_each_pair's_order": {"agree": 306, "disagree": 8, "too_close_to_tell": 37}, "mean_difference": -0.233, "mean_absolute_difference_as_percent_of_the_mean_size": 8.4, "mean_absolute_difference_in_changes_between_members_as_percent_of_their_mean_size": 11.0}, "B2GP-PLYP-D3(BJ) against ωB97M-V": {"on_each_member's_sign": {"agree": 27, "disagree": 0}, "on_each_pair's_order": {"agree": 319, "disagree": 2, "too_close_to_tell": 30}, "mean_difference": -0.0633, "mean_absolute_difference_as_percent_of_the_mean_size": 3.1, "mean_absolute_difference_in_changes_between_members_as_percent_of_their_mean_size": 7.0}, "CCSD(T) against ωB97M-V": {"on_each_member's_sign": {"agree": 19, "disagree": 0}, "on_each_pair's_order": {"agree": 160, "disagree": 1, "too_close_to_tell": 10}, "mean_difference": -0.0511, "mean_absolute_difference_as_percent_of_the_mean_size": 2.4, "mean_absolute_difference_in_changes_between_members_as_percent_of_their_mean_size": 5.6}}}, {"quantity": "the threshold at 0 K of dissociative ionisation, in eV", "methods_and_checks": ["A threshold is the least energy that an electron has to bring for the parts at rest, with no barrier or resonance calculated, and a negative one means that the step gives out energy. Single points in PySCF, in a triple-zeta basis with diffuse functions (quadruple zeta for CCSD(T)), on ωB97X-D3(BJ) structures, with a shared spin–orbit shift and, unless the value is vertical, zero-point energy. A member may never have been made. Each ion has the lowest form that any start reached. Other isomers weren't searched for, and may lie lower. The check that follows covers only the members that are marked as within it. On 16 measured thresholds of dissociative ionisation (of halomethanes, three hydrides and three carbonyls), ωB97M-V is off by a mean of 0.25 eV (2.1%), which passes the limit of 3% that was set beforehand, as do its trends."], "members": [{"member": "e⁻ + Al(allyl)3 → Al(allyl)2⁺ (rearranged) + allyl + 2 e⁻ (X = allyl, allyl)", "note": "Al(allyl)2⁺ has 2 new Al–C contacts at a bonding distance (2.16, 2.26 Å). So this value isn't comparable with an intact ion's.", "ωB97M-V": 8.51, "PBE0-D3(BJ)": 8.4, "r²SCAN-D4": 8.26, "B2GP-PLYP-D3(BJ)": 8.56, "CCSD(T)": 8.65}, {"member": "e⁻ + AlH3 → AlH2⁺ + H + 2 e⁻ (X = H)", "ωB97M-V": 10.61, "PBE0-D3(BJ)": 10.59, "r²SCAN-D4": 10.69, "B2GP-PLYP-D3(BJ)": 10.57, "CCSD(T)": 10.69}, {"member": "e⁻ + AlMe3 → AlMe2⁺ + CH3 + 2 e⁻ (X = Me)", "ωB97M-V": 9.62, "PBE0-D3(BJ)": 9.58, "r²SCAN-D4": 9.51, "B2GP-PLYP-D3(BJ)": 9.55, "CCSD(T)": 9.71}, {"member": "e⁻ + AlEt3 → AlEt2⁺ + C2H5 + 2 e⁻ (X = Et)", "ωB97M-V": 9.26, "PBE0-D3(BJ)": 9.16, "r²SCAN-D4": 9.11, "B2GP-PLYP-D3(BJ)": 9.18, "CCSD(T)": 9.36}, {"member": "e⁻ + Al(iPr)3 → Al(iPr)2⁺ + iPr + 2 e⁻ (X = iPr, isopropyl)", "ωB97M-V": 8.92, "PBE0-D3(BJ)": 8.79, "r²SCAN-D4": 8.72, "B2GP-PLYP-D3(BJ)": 8.85, "CCSD(T)": 9.03}, {"member": "e⁻ + Al(iBu)3 → Al(iBu)2⁺ + iBu + 2 e⁻ (X = iBu, isobutyl)", "ωB97M-V": 8.93, "PBE0-D3(BJ)": 8.79, "r²SCAN-D4": 8.73, "B2GP-PLYP-D3(BJ)": 8.94}, {"member": "e⁻ + Al(tBu)3 → Al(tBu)2⁺ + tBu + 2 e⁻ (X = tBu, tert-butyl)", "ωB97M-V": 8.65, "PBE0-D3(BJ)": 8.46, "r²SCAN-D4": 8.38, "B2GP-PLYP-D3(BJ)": 8.58}, {"member": "e⁻ + Al(CF3)3 → Al(CF3)2⁺ (rearranged) + CF3 + 2 e⁻ (X = CF3, trifluoromethyl)", "note": "Al(CF3)2⁺ has 1 stretched or broken F–C bond (2.96 Å), 1 stretched or broken C–F bond (2.96 Å) and 2 new Al–F contacts at a bonding distance (1.63 Å). So this value isn't comparable with an intact ion's.", "ωB97M-V": 8.28, "PBE0-D3(BJ)": 8.41, "r²SCAN-D4": 8.15, "B2GP-PLYP-D3(BJ)": 8.06}, {"member": "e⁻ + Al(vinyl)3 → Al(vinyl)2⁺ + C2H3 + 2 e⁻ (X = vinyl, vinyl)", "ωB97M-V": 10.15, "PBE0-D3(BJ)": 10.08, "r²SCAN-D4": 10.02, "B2GP-PLYP-D3(BJ)": 10.14, "CCSD(T)": 10.27}, {"member": "e⁻ + Al(SiH3)3 → Al(SiH3)2⁺ + SiH3 + 2 e⁻ (X = SiH3, silyl)", "ωB97M-V": 9.13, "PBE0-D3(BJ)": 9.21, "r²SCAN-D4": 9.18, "B2GP-PLYP-D3(BJ)": 9.09, "CCSD(T)": 9.24}, {"member": "e⁻ + AlF3 → AlF2⁺ + F + 2 e⁻ (X = F)", "ωB97M-V": 15.22, "PBE0-D3(BJ)": 15.16, "r²SCAN-D4": 15.29, "B2GP-PLYP-D3(BJ)": 15.25, "CCSD(T)": 15.32}, {"member": "e⁻ + AlCl3 → AlCl2⁺ + Cl + 2 e⁻ (X = Cl)", "ωB97M-V": 12.74, "PBE0-D3(BJ)": 12.75, "r²SCAN-D4": 12.82, "B2GP-PLYP-D3(BJ)": 12.69, "CCSD(T)": 12.79}, {"member": "e⁻ + AlBr3 → AlBr2⁺ + Br + 2 e⁻ (X = Br)", "ωB97M-V": 11.65, "PBE0-D3(BJ)": 11.74, "r²SCAN-D4": 11.81, "B2GP-PLYP-D3(BJ)": 11.67, "CCSD(T)": 11.74}, {"member": "e⁻ + AlI3 → AlI2⁺ + I + 2 e⁻ (X = I)", "ωB97M-V": 10.45, "PBE0-D3(BJ)": 10.56, "r²SCAN-D4": 10.54, "B2GP-PLYP-D3(BJ)": 10.44, "CCSD(T)": 10.46}, {"member": "e⁻ + Al(NCO)3 → Al(NCO)2⁺ + NCO + 2 e⁻ (X = NCO, isocyanato)", "ωB97M-V": 12.84, "PBE0-D3(BJ)": 12.87, "r²SCAN-D4": 12.86, "B2GP-PLYP-D3(BJ)": 12.99, "CCSD(T)": 12.95}, {"member": "e⁻ + Al(NH2)3 → Al(NH2)2⁺ + NH2 + 2 e⁻ (X = NH2, amido)", "ωB97M-V": 11.17, "PBE0-D3(BJ)": 11.09, "r²SCAN-D4": 11.09, "B2GP-PLYP-D3(BJ)": 11.16, "CCSD(T)": 11.25}, {"member": "e⁻ + Al(NMe2)3 → Al(NMe2)2⁺ + NMe2 + 2 e⁻ (X = NMe2, dimethylamido)", "ωB97M-V": 10.22, "PBE0-D3(BJ)": 10.11, "r²SCAN-D4": 10.06, "B2GP-PLYP-D3(BJ)": 10.18, "CCSD(T)": 10.29}, {"member": "e⁻ + Al(NEtMe)3 → Al(NEtMe)2⁺ + NEtMe + 2 e⁻ (X = NEtMe, ethylmethylamido)", "ωB97M-V": 9.53, "PBE0-D3(BJ)": 9.36, "r²SCAN-D4": 9.31, "B2GP-PLYP-D3(BJ)": 9.6}, {"member": "e⁻ + Al(NEt2)3 → Al(NEt2)2⁺ + NEt2 + 2 e⁻ (X = NEt2, diethylamido)", "ωB97M-V": 9.4, "PBE0-D3(BJ)": 9.22, "r²SCAN-D4": 9.19, "B2GP-PLYP-D3(BJ)": 9.46}, {"member": "e⁻ + Al(OH)3 → Al(OH)2⁺ + OH + 2 e⁻ (X = OH, hydroxo)", "note": "Al(OH)2⁺ keeps 2 imaginary modes, of up to 89i cm⁻¹, which pushing the atoms that way didn't remove.", "ωB97M-V": 12.71, "PBE0-D3(BJ)": 12.65, "r²SCAN-D4": 12.7, "B2GP-PLYP-D3(BJ)": 12.72, "CCSD(T)": 12.81}, {"member": "e⁻ + Al(OMe)3 → Al(OMe)2⁺ + OCH3 + 2 e⁻ (X = OMe, methoxo)", "ωB97M-V": 11.64, "PBE0-D3(BJ)": 11.54, "r²SCAN-D4": 11.56, "B2GP-PLYP-D3(BJ)": 11.65, "CCSD(T)": 11.77}, {"member": "e⁻ + Al(OEt)3 → Al(OEt)2⁺ (rearranged) + OEt + 2 e⁻ (X = OEt, ethoxo)", "note": "Al(OEt)2⁺ has 1 new Al–C contact at a bonding distance (2.26 Å). So this value isn't comparable with an intact ion's. OEt keeps 1 imaginary mode, of up to 64i cm⁻¹, which pushing the atoms that way didn't remove.", "ωB97M-V": 11.44, "PBE0-D3(BJ)": 11.27, "r²SCAN-D4": 11.28, "B2GP-PLYP-D3(BJ)": 11.56, "CCSD(T)": 11.64}, {"member": "e⁻ + Al(OiPr)3 → Al(OiPr)2⁺ (rearranged) + OiPr + 2 e⁻ (X = OiPr, isopropoxo)", "note": "Al(OiPr)2⁺ has 1 new Al–C contact at a bonding distance (2.24 Å). So this value isn't comparable with an intact ion's.", "ωB97M-V": 11.44, "PBE0-D3(BJ)": 11.25, "r²SCAN-D4": 11.26, "B2GP-PLYP-D3(BJ)": 11.54}, {"member": "e⁻ + Al(SH)3 → Al(SH)2⁺ + SH + 2 e⁻ (X = SH, sulfanyl)", "ωB97M-V": 11.06, "PBE0-D3(BJ)": 11.09, "r²SCAN-D4": 11.1, "B2GP-PLYP-D3(BJ)": 11.02, "CCSD(T)": 11.14}, {"member": "e⁻ + Al(O2CH)3 → Al(O2CH)2⁺ + O2CH + 2 e⁻ (X = O2CH, formato)", "ωB97M-V": 12.12, "PBE0-D3(BJ)": 11.9, "r²SCAN-D4": 11.89, "B2GP-PLYP-D3(BJ)": 12.19, "CCSD(T)": 12.23}, {"member": "e⁻ + Al(OAc)3 → Al(OAc)2⁺ + OAc + 2 e⁻ (X = OAc, acetato)", "ωB97M-V": 11.47, "PBE0-D3(BJ)": 11.18, "r²SCAN-D4": 11.13, "B2GP-PLYP-D3(BJ)": 11.37}, {"member": "e⁻ + Al(acac)3 → Al(acac)2⁺ + acac + 2 e⁻ (X = acac, acetylacetonato)", "ωB97M-V": 9.06, "PBE0-D3(BJ)": 8.91, "r²SCAN-D4": 9.05, "B2GP-PLYP-D3(BJ)": 9.14}], "agreement": {"margin": 0.05, "all methods": {"on_each_member's_sign": {"agree": 27, "disagree": 0}, "on_each_pair's_order": {"agree": 331, "disagree": 1, "too_close_to_tell": 19}}, "PBE0-D3(BJ) against ωB97M-V": {"on_each_member's_sign": {"agree": 27, "disagree": 0}, "on_each_pair's_order": {"agree": 338, "disagree": 0, "too_close_to_tell": 13}, "mean_difference": -0.0778, "mean_absolute_difference_as_percent_of_the_mean_size": 1.1, "mean_absolute_difference_in_changes_between_members_as_percent_of_their_mean_size": 6.6}, "r²SCAN-D4 against ωB97M-V": {"on_each_member's_sign": {"agree": 27, "disagree": 0}, "on_each_pair's_order": {"agree": 338, "disagree": 1, "too_close_to_tell": 12}, "mean_difference": -0.0937, "mean_absolute_difference_as_percent_of_the_mean_size": 1.3, "mean_absolute_difference_in_changes_between_members_as_percent_of_their_mean_size": 8.2}, "B2GP-PLYP-D3(BJ) against ωB97M-V": {"on_each_member's_sign": {"agree": 27, "disagree": 0}, "on_each_pair's_order": {"agree": 340, "disagree": 0, "too_close_to_tell": 11}, "mean_difference": -0.00259, "mean_absolute_difference_as_percent_of_the_mean_size": 0.6, "mean_absolute_difference_in_changes_between_members_as_percent_of_their_mean_size": 4.7}, "CCSD(T) against ωB97M-V": {"on_each_member's_sign": {"agree": 19, "disagree": 0}, "on_each_pair's_order": {"agree": 168, "disagree": 0, "too_close_to_tell": 3}, "mean_difference": 0.0989, "mean_absolute_difference_as_percent_of_the_mean_size": 0.9, "mean_absolute_difference_in_changes_between_members_as_percent_of_their_mean_size": 2.1}}}, {"quantity": "the threshold at 0 K of dissociative attachment, with the electron on what remains, in eV", "methods_and_checks": ["A threshold is the least energy that an electron has to bring for the parts at rest, with no barrier or resonance calculated, and a negative one means that the step gives out energy. Single points in PySCF, in a triple-zeta basis with diffuse functions (quadruple zeta for CCSD(T)), on ωB97X-D3(BJ) structures, with a shared spin–orbit shift and, unless the value is vertical, zero-point energy. A member may never have been made. Each ion has the lowest form that any start reached. Other isomers weren't searched for, and may lie lower. Thresholds of attachment aren't checked against measurements."], "members": [{"member": "e⁻ + Al(allyl)3 → Al(allyl)2⁻ + allyl (X = allyl, allyl)", "ωB97M-V": 1.51, "PBE0-D3(BJ)": 1.35, "r²SCAN-D4": 1.17, "B2GP-PLYP-D3(BJ)": 1.5, "CCSD(T)": 1.43}, {"member": "e⁻ + AlH3 → AlH2⁻ + H (X = H)", "ωB97M-V": 2.53, "PBE0-D3(BJ)": 2.38, "r²SCAN-D4": 2.48, "B2GP-PLYP-D3(BJ)": 2.58, "CCSD(T)": 2.48}, {"member": "e⁻ + AlMe3 → AlMe2⁻ + CH3 (X = Me)", "ωB97M-V": 2.7, "PBE0-D3(BJ)": 2.61, "r²SCAN-D4": 2.53, "B2GP-PLYP-D3(BJ)": 2.64, "CCSD(T)": 2.55}, {"member": "e⁻ + AlEt3 → AlEt2⁻ + C2H5 (X = Et)", "ωB97M-V": 2.32, "PBE0-D3(BJ)": 2.21, "r²SCAN-D4": 2.12, "B2GP-PLYP-D3(BJ)": 2.3, "CCSD(T)": 2.21}, {"member": "e⁻ + Al(iPr)3 → Al(iPr)2⁻ + iPr (X = iPr, isopropyl)", "ωB97M-V": 1.99, "PBE0-D3(BJ)": 1.87, "r²SCAN-D4": 1.75, "B2GP-PLYP-D3(BJ)": 1.98, "CCSD(T)": 1.9}, {"member": "e⁻ + Al(iBu)3 → Al(iBu)2⁻ + iBu (X = iBu, isobutyl)", "ωB97M-V": 2.4, "PBE0-D3(BJ)": 2.26, "r²SCAN-D4": 2.15, "B2GP-PLYP-D3(BJ)": 2.35}, {"member": "e⁻ + Al(tBu)3 → Al(tBu)2⁻ + tBu (X = tBu, tert-butyl)", "ωB97M-V": 1.76, "PBE0-D3(BJ)": 1.61, "r²SCAN-D4": 1.47, "B2GP-PLYP-D3(BJ)": 1.76}, {"member": "e⁻ + Al(CF3)3 → Al(CF3)2⁻ + CF3 (X = CF3, trifluoromethyl)", "ωB97M-V": 0.61, "PBE0-D3(BJ)": 0.53, "r²SCAN-D4": 0.51, "B2GP-PLYP-D3(BJ)": 0.56}, {"member": "e⁻ + Al(vinyl)3 → Al(vinyl)2⁻ + C2H3 (X = vinyl, vinyl)", "ωB97M-V": 2.83, "PBE0-D3(BJ)": 2.74, "r²SCAN-D4": 2.68, "B2GP-PLYP-D3(BJ)": 2.87, "CCSD(T)": 2.76}, {"member": "e⁻ + Al(SiH3)3 → Al(SiH3)2⁻ + SiH3 (X = SiH3, silyl)", "ωB97M-V": 0.98, "PBE0-D3(BJ)": 1.02, "r²SCAN-D4": 0.94, "B2GP-PLYP-D3(BJ)": 1.09, "CCSD(T)": 1.0}, {"member": "e⁻ + AlF3 → AlF2⁻ + F (X = F)", "ωB97M-V": 4.56, "PBE0-D3(BJ)": 4.46, "r²SCAN-D4": 4.71, "B2GP-PLYP-D3(BJ)": 4.7, "CCSD(T)": 4.69}, {"member": "e⁻ + AlCl3 → AlCl2⁻ + Cl (X = Cl)", "ωB97M-V": 2.58, "PBE0-D3(BJ)": 2.58, "r²SCAN-D4": 2.77, "B2GP-PLYP-D3(BJ)": 2.63, "CCSD(T)": 2.62}, {"member": "e⁻ + AlBr3 → AlBr2⁻ + Br (X = Br)", "ωB97M-V": 1.59, "PBE0-D3(BJ)": 1.71, "r²SCAN-D4": 1.89, "B2GP-PLYP-D3(BJ)": 1.74, "CCSD(T)": 1.69}, {"member": "e⁻ + AlI3 → AlI2⁻ + I (X = I)", "ωB97M-V": 0.54, "PBE0-D3(BJ)": 0.74, "r²SCAN-D4": 0.84, "B2GP-PLYP-D3(BJ)": 0.77, "CCSD(T)": 0.65}, {"member": "e⁻ + Al(NCO)3 → Al(NCO)2⁻ + NCO (X = NCO, isocyanato)", "ωB97M-V": 2.92, "PBE0-D3(BJ)": 2.91, "r²SCAN-D4": 2.99, "B2GP-PLYP-D3(BJ)": 3.1, "CCSD(T)": 2.87}, {"member": "e⁻ + Al(NH2)3 → Al(NH2)2⁻ + NH2 (X = NH2, amido)", "ωB97M-V": 3.58, "PBE0-D3(BJ)": 3.44, "r²SCAN-D4": 3.45, "B2GP-PLYP-D3(BJ)": 3.6, "CCSD(T)": 3.51}, {"member": "e⁻ + Al(NMe2)3 → Al(NMe2)2⁻ + NMe2 (X = NMe2, dimethylamido)", "ωB97M-V": 2.79, "PBE0-D3(BJ)": 2.65, "r²SCAN-D4": 2.59, "B2GP-PLYP-D3(BJ)": 2.9, "CCSD(T)": 2.8}, {"member": "e⁻ + Al(NEtMe)3 → Al(NEtMe)2⁻ + NEtMe (X = NEtMe, ethylmethylamido)", "ωB97M-V": 2.73, "PBE0-D3(BJ)": 2.6, "r²SCAN-D4": 2.52, "B2GP-PLYP-D3(BJ)": 2.83}, {"member": "e⁻ + Al(NEt2)3 → Al(NEt2)2⁻ + NEt2 (X = NEt2, diethylamido)", "ωB97M-V": 2.78, "PBE0-D3(BJ)": 2.63, "r²SCAN-D4": 2.55, "B2GP-PLYP-D3(BJ)": 2.86}, {"member": "e⁻ + Al(OH)3 → Al(OH)2⁻ + OH (X = OH, hydroxo)", "ωB97M-V": 4.06, "PBE0-D3(BJ)": 3.94, "r²SCAN-D4": 4.06, "B2GP-PLYP-D3(BJ)": 4.16, "CCSD(T)": 4.1}, {"member": "e⁻ + Al(OMe)3 → Al(OMe)2⁻ + OCH3 (X = OMe, methoxo)", "ωB97M-V": 3.34, "PBE0-D3(BJ)": 3.18, "r²SCAN-D4": 3.25, "B2GP-PLYP-D3(BJ)": 3.52, "CCSD(T)": 3.45}, {"member": "e⁻ + Al(OEt)3 → Al(OEt)2⁻ + OEt (X = OEt, ethoxo)", "note": "OEt keeps 1 imaginary mode, of up to 64i cm⁻¹, which pushing the atoms that way didn't remove.", "ωB97M-V": 3.3, "PBE0-D3(BJ)": 3.15, "r²SCAN-D4": 3.21, "B2GP-PLYP-D3(BJ)": 3.49, "CCSD(T)": 3.4}, {"member": "e⁻ + Al(OiPr)3 → Al(OiPr)2⁻ + OiPr (X = OiPr, isopropoxo)", "ωB97M-V": 3.42, "PBE0-D3(BJ)": 3.27, "r²SCAN-D4": 3.32, "B2GP-PLYP-D3(BJ)": 3.58}, {"member": "e⁻ + Al(SH)3 → Al(SH)2⁻ + SH (X = SH, sulfanyl)", "ωB97M-V": 1.95, "PBE0-D3(BJ)": 1.96, "r²SCAN-D4": 2.03, "B2GP-PLYP-D3(BJ)": 1.99, "CCSD(T)": 1.94}, {"member": "e⁻ + Al(O2CH)3 → Al(O2CH)2⁻ (rearranged) + O2CH (X = O2CH, formato)", "note": "Al(O2CH)2⁻ has 2 stretched or broken Al–O bonds (3.37, 4.01 Å). So this value isn't comparable with an intact ion's.", "ωB97M-V": 4.49, "PBE0-D3(BJ)": 4.23, "r²SCAN-D4": 4.35, "B2GP-PLYP-D3(BJ)": 4.56, "CCSD(T)": 4.57}, {"member": "e⁻ + Al(OAc)3 → Al(OAc)2⁻ (rearranged) + OAc (X = OAc, acetato)", "note": "Al(OAc)2⁻ has 2 stretched or broken Al–O bonds (3.41 Å). So this value isn't comparable with an intact ion's.", "ωB97M-V": 4.88, "PBE0-D3(BJ)": 4.63, "r²SCAN-D4": 4.68, "B2GP-PLYP-D3(BJ)": 4.79}, {"member": "e⁻ + Al(acac)3 → Al(acac)2⁻ + acac (X = acac, acetylacetonato)", "note": "The triplet of Al(acac)2⁻ lies too close to its singlet to be sure of its spin. In ωB97M-V, Al(acac)2⁻ is a mixture of spins (⟨S²⟩ is 1.05, against 0.00 for a pure singlet), and no energy is corrected for that.", "ωB97M-V": 3.48, "PBE0-D3(BJ)": 3.17, "r²SCAN-D4": 3.21, "B2GP-PLYP-D3(BJ)": 3.67}], "agreement": {"margin": 0.05, "all methods": {"on_each_member's_sign": {"agree": 27, "disagree": 0}, "on_each_pair's_order": {"agree": 322, "disagree": 10, "too_close_to_tell": 19}}, "PBE0-D3(BJ) against ωB97M-V": {"on_each_member's_sign": {"agree": 27, "disagree": 0}, "on_each_pair's_order": {"agree": 331, "disagree": 3, "too_close_to_tell": 17}, "mean_difference": -0.103, "mean_absolute_difference_as_percent_of_the_mean_size": 4.9, "mean_absolute_difference_in_changes_between_members_as_percent_of_their_mean_size": 8.9}, "r²SCAN-D4 against ωB97M-V": {"on_each_member's_sign": {"agree": 27, "disagree": 0}, "on_each_pair's_order": {"agree": 327, "disagree": 9, "too_close_to_tell": 15}, "mean_difference": -0.0889, "mean_absolute_difference_as_percent_of_the_mean_size": 6.3, "mean_absolute_difference_in_changes_between_members_as_percent_of_their_mean_size": 14.9}, "B2GP-PLYP-D3(BJ) against ωB97M-V": {"on_each_member's_sign": {"agree": 27, "disagree": 0}, "on_each_pair's_order": {"agree": 336, "disagree": 2, "too_close_to_tell": 13}, "mean_difference": 0.0704, "mean_absolute_difference_as_percent_of_the_mean_size": 3.4, "mean_absolute_difference_in_changes_between_members_as_percent_of_their_mean_size": 8.1}, "CCSD(T) against ωB97M-V": {"on_each_member's_sign": {"agree": 19, "disagree": 0}, "on_each_pair's_order": {"agree": 166, "disagree": 1, "too_close_to_tell": 4}, "mean_difference": 0.00316, "mean_absolute_difference_as_percent_of_the_mean_size": 2.8, "mean_absolute_difference_in_changes_between_members_as_percent_of_their_mean_size": 8.0}}}]}